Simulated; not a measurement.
{"material": "amorphous Al₄₂P₂₆Si₂₃Ti₉ oxide", "family": "silicate glasses and oxynitrides", "design": {"base": "Al", "second": "P", "second_percent": 26, "third": "Ti", "third_percent": 9, "fourth": "Si", "fourth_percent": 23, "nitrogen": 0}, "nominal_atomic_percent": {"Al": 14.38, "O": 65.75, "P": 8.9, "Si": 7.88, "Ti": 3.08}, "method": "One cell of this glass, which learned potentials quenched from the melt and DFT then relaxed. One cell's values scatter about the glass's. Springs kept the hot anions from pairing. So fast a quench leaves more disorder than a real glass has, and the composition may really crystallise or unmix. VASP then calculated the cells in r²SCAN+rVV10 at one k-point, without spin. A cell counts as relaxed if no force is over 0.15 eV/Å. A learned potential proposes how the ions follow a strain or a field, and directions in which it slides are pinned. That can leave one cell's modulus a fifth too high. The moduli are Voigt's averages, an upper bound. Neighbours are counted within 1.32 times the cation's usual distance to its three nearest anions, and their means are over the cations. The mean bond length averages each kind of bond's median. The formation energy is from the elements' crystals and molecules, whose runs had their own cutoff and k-meshes, with no correction. The electrons' responses are plain r²SCAN's. The spectrum is of independent electrons on a finer mesh, with the empty bands raised by HSE06's shift. Tauc's line is fitted where α is 30,000 to 100,000 per cm, and no gap is given where it ends well below the cells' lowest transitions. The index is at 633 nm, from ε∞ in a finite field, with that spectrum's dispersion.", "check_against_measurements": {"summary": "Against measurements on dense films and bulk glasses of oxides and oxynitrides, this method's mean error, and its root-mean-square error in a change, were: density 1% low and 5% (45 cases); Young's modulus 18% low and 21% (29 cases); index 1% high and 3% (34 cases); dielectric constant κ 3% low and 37% (76 cases); Tauc gap 13% low and 23% (31 cases, and 1 with no value). Over amorphous materials of all sorts, they were 1% high and 2% for 50 bond lengths, and 1% high and 13% for 53 coordination numbers. No formation energy or thermal conductivity was compared.", "properties": {"density": {"bar": "met", "least_change_taken_as_resolved": "12%"}, "Young's modulus": {"bar": "missed, with an error in a change of 21% (23% among films), against a bar of 11% and 64% for predicting no change", "least_change_taken_as_resolved": "26%"}, "refractive index": {"bar": "missed, with an error in a change of 4.1% among films, against a bar of 3.5% and 19% for predicting no change", "least_change_taken_as_resolved": "7%"}, "dielectric constant κ": {"bar": "missed, with an error in a change of 37% (45% among films), against a bar of 15% and 90% for predicting no change", "least_change_taken_as_resolved": "57%"}, "Tauc gap": {"bar": "missed, with an error in a change of 23%, against a bar of 9% and 39% for predicting no change", "least_change_taken_as_resolved": "26%"}, "mean bond length": {"bar": "missed, with an error in a change of 2.7% among films, against a bar of 2% and 22% for predicting no change", "least_change_taken_as_resolved": "4%"}, "mean coordination number": {"bar": "missed, with an error in a change of 13% (15% among films), against a bar of 10% and 69% for predicting no change", "least_change_taken_as_resolved": "17%"}}}, "atoms_in_the_cell": {"Al": 15, "O": 67, "P": 9, "Si": 8, "Ti": 3}, "density_g_per_cm3": 2.488, "mean_coordination": 4.114, "mean_bond_length_angstrom": 1.686, "formation_energy_ev_per_atom": -2.924, "static_dielectric_constant": 5.444, "refractive_index": 1.559, "tauc_gap_ev": 4.122, "electronic_dielectric_constant": 2.39, "hse06_gap_between_levels_at_gamma_ev": 4.329, "failures": ["It gave no elastic constants. They came out unstable, which this method's noise can cause."], "structure_from_the_learned_potential": {"cubic_cell_side_angstrom": 11.22, "positions_angstrom": {"Al": [[9.968, 6.652, 1.448], [5.433, 0.432, 1.997], [1.279, 2.778, 0.653], [7.694, 6.397, 4.703], [4.074, 9.033, 6.454], [0.711, 0.086, 0.074], [10.646, 8.552, 10.909], [3.697, 2.118, 6.515], [6.686, 10.205, 7.728], [10.689, 9.441, 7.796], [3.982, 0.026, 8.709], [8.493, 3.015, 8.836], [10.951, 5.231, 3.988], [8.158, 10.991, 0.638], [10.166, 6.66, 9.162]], "O": [[4.885, 10.181, 7.581], [4.792, 1.344, 9.605], [7.089, 6.125, 6.351], [4.458, 1.925, 1.927], [10.638, 3.563, 4.795], [1.969, 9.13, 2.893], [8.804, 0.663, 10.487], [9.015, 2.935, 2.808], [10.006, 6.768, 10.896], [5.2, 1.703, 5.849], [10.84, 2.273, 1.208], [4.218, 10.44, 2.097], [11.077, 0.575, 9.768], [0.932, 9.592, 10.74], [0.845, 4.09, 10.785], [6.409, 0.609, 3.436], [3.925, 6.285, 4.652], [9.099, 9.378, 0.14], [6.415, 0.79, 0.325], [1.417, 3.584, 8.434], [2.774, 9.96, 5.791], [10.359, 8.746, 6.25], [10.085, 3.758, 9.323], [7.06, 9.783, 1.373], [11.0, 6.791, 4.839], [0.188, 10.673, 1.661], [0.985, 0.721, 5.635], [7.038, 7.715, 10.855], [6.769, 0.024, 9.174], [7.043, 2.5, 9.753], [10.759, 1.329, 3.522], [0.952, 10.271, 7.692], [6.757, 6.022, 8.844], [8.975, 0.662, 1.897], [3.278, 10.225, 9.851], [6.238, 6.68, 3.794], [0.341, 5.675, 8.877], [3.96, 3.701, 3.594], [10.648, 8.302, 9.095], [3.169, 5.444, 8.941], [6.944, 8.586, 8.327], [3.1, 8.533, 0.651], [4.799, 7.434, 9.625], [7.841, 4.139, 7.686], [8.418, 7.374, 1.833], [1.894, 1.291, 0.118], [5.091, 8.466, 5.128], [10.721, 9.109, 3.825], [3.617, 7.59, 7.294], [2.434, 2.883, 5.537], [2.316, 5.172, 6.637], [10.524, 5.363, 2.352], [2.231, 1.857, 3.193], [2.915, 0.791, 7.448], [7.21, 10.909, 6.235], [9.036, 6.313, 7.904], [8.727, 7.808, 4.651], [2.239, 7.75, 9.559], [8.081, 2.403, 5.211], [8.671, 4.987, 4.415], [11.133, 8.085, 1.451], [2.587, 3.583, 1.511], [9.286, 1.606, 8.243], [1.464, 4.838, 3.923], [4.327, 7.887, 2.802], [9.385, 10.439, 8.428], [3.802, 3.417, 7.718]], "P": [[7.68, 5.653, 7.657], [6.262, 1.201, 10.016], [10.201, 8.094, 4.896], [9.919, 1.761, 2.315], [2.691, 4.428, 7.892], [3.357, 2.751, 2.536], [9.654, 0.496, 9.232], [4.905, 7.334, 4.12], [0.305, 4.254, 9.398]], "Si": [[3.414, 9.09, 2.133], [7.828, 8.466, 0.831], [2.46, 9.043, 10.493], [6.389, 7.555, 9.405], [0.419, 9.303, 2.451], [3.473, 7.081, 8.777], [9.003, 3.405, 4.401], [1.858, 10.967, 6.607]], "Ti": [[2.9, 4.715, 4.811], [0.953, 2.124, 4.551], [6.737, 1.047, 5.135]]}}, "structure_relaxed_by_dft": {"cubic_cell_side_angstrom": 11.233, "positions_angstrom": {"Al": [[9.989, 6.654, 1.443], [5.446, 0.43, 2.0], [1.273, 2.774, 0.652], [7.712, 6.414, 4.709], [4.063, 9.055, 6.461], [0.711, 0.08, 0.074], [10.665, 8.562, 10.924], [3.69, 2.12, 6.513], [6.675, 10.221, 7.728], [10.706, 9.448, 7.802], [3.981, 0.032, 8.715], [8.516, 3.014, 8.844], [10.984, 5.25, 3.984], [8.174, 11.006, 0.637], [10.193, 6.674, 9.174]], "O": [[4.877, 10.203, 7.578], [4.801, 1.345, 9.608], [7.119, 6.128, 6.36], [4.435, 1.896, 1.942], [10.67, 3.578, 4.788], [1.966, 9.146, 2.894], [8.799, 0.641, 10.48], [9.036, 2.941, 2.819], [10.026, 6.774, 10.906], [5.206, 1.713, 5.861], [10.855, 2.289, 1.222], [4.252, 10.431, 2.132], [11.077, 0.558, 9.792], [0.938, 9.599, 10.767], [0.851, 4.081, 10.79], [6.424, 0.631, 3.44], [3.978, 6.263, 4.685], [9.119, 9.394, 0.136], [6.416, 0.788, 0.316], [1.421, 3.596, 8.442], [2.764, 9.985, 5.796], [10.392, 8.765, 6.249], [10.108, 3.758, 9.325], [7.079, 9.8, 1.373], [11.009, 6.809, 4.836], [0.17, 10.687, 1.657], [0.943, 0.718, 5.676], [7.051, 7.745, 10.855], [6.761, 0.008, 9.182], [7.063, 2.478, 9.745], [10.764, 1.326, 3.525], [0.96, 10.275, 7.724], [6.781, 6.041, 8.848], [8.984, 0.69, 1.875], [3.28, 10.224, 9.841], [6.259, 6.727, 3.804], [0.348, 5.68, 8.897], [3.948, 3.67, 3.607], [10.668, 8.318, 9.108], [3.17, 5.452, 8.933], [6.939, 8.6, 8.317], [3.117, 8.557, 0.655], [4.805, 7.438, 9.628], [7.862, 4.151, 7.707], [8.442, 7.384, 1.822], [1.892, 1.286, 0.115], [5.071, 8.481, 5.136], [10.73, 9.117, 3.826], [3.6, 7.616, 7.305], [2.415, 2.877, 5.537], [2.297, 5.171, 6.637], [10.548, 5.367, 2.351], [2.212, 1.841, 3.211], [2.911, 0.797, 7.454], [7.207, 10.942, 6.242], [9.059, 6.321, 7.92], [8.742, 7.826, 4.669], [2.239, 7.745, 9.592], [8.105, 2.409, 5.224], [8.686, 5.001, 4.42], [11.143, 8.094, 1.453], [2.578, 3.562, 1.526], [9.309, 1.602, 8.255], [1.493, 4.9, 3.921], [4.296, 7.872, 2.832], [9.403, 10.451, 8.425], [3.796, 3.425, 7.705]], "P": [[7.706, 5.663, 7.669], [6.269, 1.191, 10.021], [10.217, 8.112, 4.902], [9.932, 1.767, 2.32], [2.689, 4.435, 7.89], [3.34, 2.724, 2.551], [9.664, 0.486, 9.238], [4.911, 7.341, 4.139], [0.309, 4.258, 9.41]], "Si": [[3.42, 9.095, 2.146], [7.846, 8.481, 0.826], [2.464, 9.053, 10.508], [6.396, 7.571, 9.406], [0.414, 9.316, 2.451], [3.47, 7.092, 8.788], [9.022, 3.418, 4.409], [1.848, 10.983, 6.629]], "Ti": [[2.912, 4.716, 4.819], [0.935, 2.104, 4.573], [6.743, 1.065, 5.145]]}}, "run_times": ["melt and quench on the learned potential PET-MAD-S 1.6 (with VASP's single points, to correct its pressure), 6 runs (97 to 102 atoms): 6,925 to 13,393 s each on 4 vCPUs (AMD EPYC).", "r²SCAN+rVV10 relaxation in VASP, 6 runs (97 to 102 atoms): 219 to 896 s each on 16 vCPUs (AMD EPYC, Intel Xeon).", "r²SCAN response to a field in VASP, 4 runs (97 to 102 atoms): 1,558 to 2,461 s each on 16 vCPUs (AMD EPYC).", "r²SCAN+rVV10 force constants in VASP, 4 runs (97 to 102 atoms): 717 to 1,235 s each on 16 vCPUs (AMD EPYC).", "r²SCAN+rVV10 elastic constants in VASP, with no result: 1,536 s on 16 vCPUs (AMD EPYC).", "HSE06 levels in VASP, 4 runs (97 to 102 atoms): 149 to 427 s each on 16 vCPUs (AMD EPYC).", "r²SCAN optical spectrum in VASP, 4 runs (97 to 102 atoms): 463 to 826 s each on 16 vCPUs (AMD EPYC).", "r²SCAN response to a field in VASP (again, by damped steps, as the Born charges had missed their sum rule), 3 runs (97 to 102 atoms): 1,203 to 2,572 s each on 16 vCPUs (AMD EPYC, Intel Xeon).", "r²SCAN+rVV10 elastic constants in VASP, 5 runs (97 to 102 atoms): 940 to 2,083 s each on 16 vCPUs (AMD EPYC, Intel Xeon)."]}